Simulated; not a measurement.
{"material": "amorphous SiO₂/largely crystalline HfO₂ with an oxide layer of 50% Ba and 50% Dy", "family": "dipole layers between amorphous silica and largely crystalline hafnia", "design": {"dopant": "Dy", "codopant": "Ba", "share": 50}, "added_cations_1e14_per_cm2": {"Ba": 3.63, "Dy": 3.63}, "method": "Learned potentials made this structure. NEP89 quenched the two films, and PET-MAD relaxed them, and then, with every mass set to 25 u, melted the middle of the stack at 5000 K, held it at 3200 K for 4.5 ps, cooled it to 1400 K in 9 ps and then to 100 K, and relaxed it. r²SCAN in our DFT code at 500 eV (PAW, Γ point, dipole correction) then relaxed it for up to 12 steps, towards 0.12 eV/Å. Atoms tagged 0 stayed where the potentials put them, and those tagged 2 moved as one body. The undoped stacks' and crystalline oxides' values were calculated beforehand in our DFT code, with the same PAW files. A threshold shift is the vacuum step of a blank, which is the same stack with a layer of HfO₂, less this stack's. The learned potential is poor for open 4f shells, so it melted Y in place of Dy, and only the DFT relaxation tells the two apart. There Dy is trivalent, with its 4f electrons held in the core, so their levels are left out of the gap.", "check_against_measurements": "This method missed its check: for six elements, differences between mean shifts were 0.32 V off, where 0.25 was allowed and predicting no change gives 0.44. That supports a large change's direction, and not its size. The other quantities are unchecked. No measured shift was compared for Ba. Measured with Dy alone, in other stacks: about −0.25 V from a 1 nm cap, of which an unknown share reached the interface (Van Elshocht et al., Journal of Vacuum Science and Technology B 27, 209, 2009).", "limits": "There is no silicon channel, gate metal or fixed charge, and the layer was put at the interface by hand. The potentials have no explicit long-range electrostatics. PET-MAD's energies favour large dipoles more than r²SCAN's do, so it probably exaggerates differences between layers. The slab's free faces can set its gap. The melt's height is fixed by an assumed volume for each oxide, which the added thickness mostly repeats.", "note": "This is one small glass. Its step scatters from glass to glass by 0.6 to 1.2 V, depending on the layer, so only the mean of many is a prediction. A state's shares are as our DFT code divides it among the atoms, and another division would give other shares.", "caution": "Some of these results are doubtful; see the notes after them.", "zero_of_the_shifts": "The blank only adds HfO₂ to HfO₂, which should shift nothing, yet its vacuum step lies 0.26 ± 0.05 V from that of the stack with no layer, for an unknown cause. So the zero of these shifts is unsure by about that much, and those from the blank were mostly more negative than the measured ones.", "threshold_shift_of_all_cells_V": {"mean": -0.98, "standard_error": 0.08, "cells": 128, "mean_from_the_stack_with_no_layer": -0.715}, "r2SCAN": {"vacuum_step_hafnia_less_silica_eV": -0.413, "slab_gap_eV": 4.274, "highest_filled_state_shares": {"O": 0.95, "Si": 0.0, "Hf": 0.05, "Ba": 0.0, "Dy": 0.0}, "lowest_empty_state_shares": {"O": 0.67, "Si": 0.16, "Hf": 0.01, "Ba": 0.11, "Dy": 0.04}, "threshold_shift_V": -1.411, "largest_force_left_eV_per_angstrom": 0.499, "dopants": {"Ba": {"effective_coordination_number": 5.57, "oxygen_bond_angstrom": 2.754, "share_of_its_oxygens_on_Si": 0.77, "share_of_its_oxygens_on_Hf": 0.27}, "Dy": {"effective_coordination_number": 4.94, "oxygen_bond_angstrom": 2.232, "share_of_its_oxygens_on_Si": 0.67, "share_of_its_oxygens_on_Hf": 0.39}}, "Si_O_Si_bridges": 41, "oxygens_on_one_Si": 15, "O_O_bonds": 0}, "structure_from_the_learned_potentials": {"cell_angstrom": [10.5, 10.5, 29.0], "elements": "O Si O O O O O O Si Si O O O Si O O O Si O O Si O O O Si Si O Si Si Si Si O O O O O O Si Si O Si O Si O O O O O Si Si O O O Si O O O Si O O Si O Si O O Si Si O O O O O Hf O O O Hf O O O O O O O O O Hf O Hf O O O O O O O Hf O O O O O Hf O Hf O O O Hf O Hf Hf Hf O O O Hf O Hf Hf O O O Hf Hf O Hf O Hf O O Hf O O O Hf O Hf Hf Hf O Hf O O O O Ba O O O O Ba Dy O Ba O Dy Dy O Dy Ba O", "tags": "110000110001111101010001101100011000100010010101110001001001010101101000212111222211222212122122111221111212222212121111211221222122111112122111111111111111111111", "positions_angstrom": [[0.21, 4.346, 11.904], [0.766, 1.193, 9.245], [7.84, 9.416, 5.65], [8.157, 5.403, 7.44], [1.144, 0.239, 5.897], [3.814, 4.537, 5.638], [8.926, 9.266, 12.556], [6.678, 0.925, 9.745], [5.002, 1.686, 6.173], [2.759, 5.348, 6.6], [5.724, 2.92, 5.427], [7.559, 9.122, 10.235], [9.951, 9.85, 14.993], [8.553, 9.68, 14.16], [8.126, 4.541, 12.171], [8.59, 5.586, 16.16], [7.448, 3.324, 8.948], [9.401, 5.211, 11.416], [1.737, 1.59, 8.019], [3.707, 1.371, 11.792], [8.158, 5.497, 5.812], [0.932, 2.723, 5.699], [3.029, 6.828, 6.019], [9.25, 5.028, 9.794], [8.564, 8.162, 11.323], [9.995, 9.21, 8.703], [9.905, 8.549, 10.173], [1.129, 3.149, 11.394], [6.322, 9.556, 6.216], [4.019, 7.942, 6.634], [8.679, 4.283, 8.49], [5.091, 5.802, 10.031], [9.613, 6.762, 11.805], [1.177, 5.092, 6.499], [6.14, 9.698, 7.834], [0.122, 8.522, 5.654], [1.212, 1.848, 12.431], [4.744, 5.787, 8.496], [5.435, 4.437, 5.881], [9.903, 0.354, 8.752], [9.587, 4.35, 16.526], [5.652, 0.36, 5.556], [0.051, 3.935, 6.277], [4.766, 3.678, 12.65], [9.838, 3.474, 7.672], [5.128, 2.977, 10.165], [8.956, 8.503, 7.69], [1.675, 0.346, 10.313], [2.252, 0.622, 11.881], [6.145, 2.314, 9.086], [4.578, 7.365, 8.071], [5.369, 8.294, 5.803], [9.338, 4.465, 5.323], [1.551, 5.398, 15.116], [8.583, 6.984, 5.412], [2.973, 9.179, 6.544], [0.274, 2.48, 10.126], [1.333, 9.26, 6.501], [5.412, 1.902, 7.718], [2.626, 3.569, 10.962], [9.041, 8.372, 6.068], [7.711, 8.496, 14.88], [1.845, 1.586, 6.399], [7.694, 0.547, 14.024], [5.596, 4.886, 7.443], [4.068, 2.91, 11.429], [6.251, 9.781, 9.501], [3.397, 1.702, 5.99], [7.275, 7.272, 11.98], [3.217, 5.222, 8.183], [0.969, 8.95, 8.057], [6.674, 5.241, 5.183], [6.569, 7.794, 23.391], [4.201, 6.06, 20.113], [0.025, 6.056, 23.764], [9.614, 7.961, 18.0], [2.917, 9.524, 18.251], [9.919, 4.748, 18.084], [2.467, 9.552, 23.812], [5.272, 9.543, 23.761], [2.786, 4.296, 21.988], [0.066, 4.307, 21.801], [4.191, 9.538, 20.146], [4.223, 7.833, 18.133], [2.468, 6.046, 23.806], [8.041, 0.797, 22.0], [6.568, 0.795, 23.388], [7.714, 9.548, 23.817], [0.559, 4.248, 19.752], [0.072, 0.798, 21.804], [2.757, 5.752, 16.213], [0.018, 2.559, 23.755], [2.791, 0.797, 21.996], [9.405, 6.197, 20.112], [5.322, 7.788, 21.803], [8.044, 7.801, 22.007], [8.237, 9.511, 18.586], [1.694, 7.67, 18.048], [3.792, 2.568, 16.157], [5.315, 4.293, 21.795], [2.462, 2.551, 23.806], [1.988, 4.169, 18.245], [5.563, 0.707, 19.681], [9.434, 9.443, 20.193], [3.246, 2.582, 18.159], [0.074, 7.813, 21.812], [7.332, 4.249, 18.288], [8.038, 4.303, 21.995], [3.906, 6.046, 22.278], [7.709, 2.548, 23.806], [9.156, 6.051, 22.291], [1.318, 4.3, 23.384], [2.998, 6.012, 18.373], [5.321, 0.79, 21.8], [6.727, 2.404, 19.853], [5.271, 6.039, 23.756], [5.549, 7.796, 19.665], [9.47, 2.615, 20.003], [0.372, 7.774, 19.682], [8.2, 6.118, 18.456], [5.267, 2.546, 23.753], [1.82, 1.094, 18.088], [4.527, 4.458, 18.067], [1.324, 7.801, 23.394], [1.318, 0.8, 23.389], [6.744, 9.54, 19.967], [3.907, 9.547, 22.283], [7.714, 6.044, 23.816], [9.151, 2.552, 22.281], [0.464, 4.239, 15.658], [0.024, 9.559, 23.775], [3.902, 2.547, 22.277], [1.525, 6.047, 19.919], [6.719, 6.074, 19.889], [7.036, 0.657, 17.951], [8.208, 2.332, 18.413], [2.41, 4.667, 13.975], [6.564, 4.296, 23.383], [0.489, 0.889, 19.691], [9.16, 9.552, 22.295], [2.792, 7.799, 22.0], [5.722, 4.274, 19.664], [1.514, 2.549, 20.144], [4.364, 0.582, 18.052], [8.996, 2.85, 16.549], [5.996, 5.655, 14.127], [0.9, 1.427, 15.592], [7.073, 7.831, 18.127], [4.864, 9.432, 10.153], [1.465, 9.568, 19.724], [9.571, 0.658, 18.221], [5.446, 0.35, 15.677], [7.958, 6.516, 14.196], [2.326, 9.749, 12.616], [8.402, 1.279, 11.703], [2.316, 9.641, 16.34], [0.605, 8.328, 16.153], [6.099, 5.396, 11.913], [4.249, 2.522, 19.987], [4.28, 4.436, 14.986], [2.836, 8.236, 10.533], [0.616, 6.676, 14.829]]}, "structure_after_r2SCAN": {"cell_angstrom": [10.5, 10.5, 29.0], "elements": "O Si O O O O O O Si Si O O O Si O O O Si O O Si O O O Si Si O Si Si Si Si O O O O O O Si Si O Si O Si O O O O O Si Si O O O Si O O O Si O O Si O Si O O Si Si O O O O O Hf O O O Hf O O O O O O O O O Hf O Hf O O O O O O O Hf O O O O O Hf O Hf O O O Hf O Hf Hf Hf O O O Hf O Hf Hf O O O Hf Hf O Hf O Hf O O Hf O O O Hf O Hf Hf Hf O Hf O O O O Ba O O O O Ba Dy O Ba O Dy Dy O Dy Ba O", "tags": "110000110001111101010001101100011000100010010101110001001001010101101000212111222211222212122122111221111212222212121111211221222122111112122111111111111111111111", "positions_angstrom": [[0.454, 4.512, 11.693], [0.786, 1.166, 9.221], [7.84, 9.416, 5.65], [8.157, 5.403, 7.44], [1.144, 0.239, 5.897], [3.814, 4.537, 5.638], [8.863, 9.184, 12.457], [6.661, 0.908, 9.721], [5.002, 1.686, 6.173], [2.759, 5.348, 6.6], [5.724, 2.92, 5.427], [7.656, 9.18, 10.072], [9.969, 10.05, 14.741], [8.573, 10.021, 13.901], [8.31, 4.301, 11.896], [9.202, 6.131, 15.259], [7.448, 3.324, 8.948], [9.513, 5.223, 11.327], [1.737, 1.59, 8.019], [3.734, 1.284, 11.812], [8.158, 5.497, 5.812], [0.932, 2.723, 5.699], [3.029, 6.828, 6.019], [9.332, 5.112, 9.697], [8.585, 8.186, 11.128], [9.995, 9.21, 8.703], [9.942, 8.474, 10.133], [1.261, 3.226, 11.229], [6.322, 9.556, 6.216], [4.019, 7.942, 6.634], [8.679, 4.283, 8.49], [5.069, 5.782, 10.033], [9.577, 6.743, 11.854], [1.177, 5.092, 6.499], [6.14, 9.698, 7.834], [0.122, 8.522, 5.654], [1.256, 1.96, 12.3], [4.744, 5.787, 8.496], [5.435, 4.437, 5.881], [9.903, 0.354, 8.752], [10.202, 4.885, 15.54], [5.652, 0.36, 5.556], [0.051, 3.935, 6.277], [5.076, 3.427, 12.619], [9.838, 3.474, 7.672], [5.18, 2.965, 10.134], [8.956, 8.503, 7.69], [1.658, 0.323, 10.309], [2.214, 0.635, 11.837], [6.161, 2.288, 9.059], [4.578, 7.365, 8.071], [5.369, 8.294, 5.803], [9.338, 4.465, 5.323], [2.199, 5.976, 14.127], [8.583, 6.984, 5.412], [2.973, 9.179, 6.544], [0.368, 2.54, 10.013], [1.333, 9.26, 6.501], [5.412, 1.902, 7.718], [2.803, 3.51, 10.893], [9.041, 8.372, 6.068], [7.428, 9.101, 14.596], [1.845, 1.586, 6.399], [7.947, 0.963, 13.572], [5.596, 4.886, 7.443], [4.193, 2.812, 11.43], [6.243, 9.757, 9.498], [3.397, 1.702, 5.99], [7.285, 7.212, 11.579], [3.217, 5.222, 8.183], [0.969, 8.95, 8.057], [6.674, 5.241, 5.183], [7.199, 8.209, 22.446], [4.824, 6.416, 19.161], [0.656, 6.471, 22.82], [10.211, 8.329, 17.081], [3.524, 9.921, 17.461], [10.527, 5.198, 17.114], [3.097, 9.967, 22.867], [5.902, 9.958, 22.816], [3.416, 4.712, 21.043], [0.696, 4.723, 20.856], [4.833, 9.944, 19.208], [4.823, 8.215, 17.249], [3.098, 6.461, 22.861], [8.672, 1.213, 21.055], [7.198, 1.21, 22.443], [8.344, 9.963, 22.872], [1.117, 4.697, 18.808], [0.703, 1.214, 20.859], [3.22, 6.257, 15.395], [0.648, 2.974, 22.81], [3.422, 1.212, 21.052], [10.035, 6.556, 19.194], [5.953, 8.204, 20.858], [8.674, 8.217, 21.062], [8.828, 9.929, 17.515], [2.28, 8.151, 17.127], [3.798, 2.827, 15.426], [5.945, 4.709, 20.85], [3.092, 2.966, 22.862], [2.55, 4.633, 17.353], [6.225, 1.14, 18.732], [10.018, 9.915, 19.186], [3.614, 2.901, 17.5], [0.704, 8.228, 20.867], [7.894, 4.69, 17.306], [8.668, 4.718, 21.05], [4.536, 6.461, 21.333], [8.339, 2.963, 22.861], [9.786, 6.467, 21.346], [1.948, 4.715, 22.439], [3.552, 6.473, 17.502], [5.951, 1.205, 20.855], [7.339, 2.868, 18.912], [5.901, 6.454, 22.812], [6.195, 8.199, 18.731], [10.068, 3.054, 19.052], [0.945, 8.205, 18.742], [8.81, 6.531, 17.561], [5.897, 2.962, 22.808], [2.371, 1.283, 17.278], [5.075, 4.815, 17.048], [1.954, 8.217, 22.45], [1.949, 1.216, 22.444], [7.373, 9.952, 18.954], [4.538, 9.962, 21.338], [8.344, 6.46, 22.87], [9.782, 2.967, 21.336], [1.049, 4.87, 14.616], [0.654, 9.975, 22.83], [4.532, 2.963, 21.332], [2.117, 6.499, 19.006], [7.334, 6.46, 18.991], [7.641, 1.132, 17.043], [8.789, 2.793, 17.452], [3.22, 5.392, 13.04], [7.194, 4.711, 22.438], [1.002, 1.227, 18.787], [9.79, 9.967, 21.35], [3.423, 8.214, 21.054], [6.291, 4.696, 18.698], [2.118, 2.936, 19.082], [4.922, 1.059, 17.205], [9.614, 3.383, 15.566], [6.274, 5.836, 13.75], [1.186, 1.834, 15.057], [7.676, 8.191, 17.22], [4.931, 9.348, 10.262], [2.068, 9.932, 18.937], [10.177, 1.142, 17.242], [5.356, 0.714, 14.635], [7.927, 7.146, 13.796], [2.093, 9.898, 12.778], [8.568, 1.602, 11.369], [3.103, 10.047, 15.469], [1.345, 8.838, 15.133], [6.31, 5.194, 11.704], [4.862, 2.974, 19.128], [4.681, 4.676, 14.688], [3.12, 7.814, 11.257], [1.499, 7.326, 13.655]]}, "notes_on_the_results": {"known_limit": "Where our DFT code holds a lanthanide's 4f shell in the core, it uses pslibrary's PAW files with an added f projector. That projector was set by agreement with VASP, so a repeat in VASP isn't wholly independent. "}, "run_times": ["melt and quench of 2 cells with the learned potential PET-MAD, 64 runs (162 atoms): 2,044 to 5,319 s each on 4 vCPUs (AMD EPYC, Intel Xeon).", "r²SCAN relaxation in our DFT code, 128 runs (162 atoms): 120 to 1,355 s each on 16 vCPUs (AMD EPYC, Intel Xeon).", "HSE06 single point in our DFT code, 4 runs (162 atoms): 487 to 841 s each on 16 vCPUs (AMD EPYC)."]}